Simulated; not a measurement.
{"material": "amorphous Zr₈₆Hf₁₄ oxide", "nominal_atomic_percent": {"Hf": 4.67, "O": 66.67, "Zr": 28.67}, "how_its_cells_were_made": "The learned potential PET-MAD-S 1.6 cooled 6 melts of about 100 atoms (starting temperature 3600 to 4100 K) at 83 to 240 K/ps, with its pressure corrected to DFT's, to 45% of their starting temperature, and then to 300 K in a few ps. VASP, in r²SCAN+rVV10 without spin, then relaxed each glass's atoms and volume at 0 K. Springs kept the hot anions from pairing. So fast a quench leaves more disorder than a real glass has, and the composition may really crystallise or unmix.", "cell": "Number 2 of 6. One cell's values scatter about the glass's.", "atoms_in_the_cell": {"Hf": 4, "O": 66, "Zr": 29}, "structure": {"method": "A learned potential's quench, last relaxed in r²SCAN+rVV10 by our DFT code.", "cubic_cell_side_angstrom": 10.698, "positions_angstrom": {"Hf": [[6.23, 4.86, 2.72], [7.69, 4.83, 7.33], [10.13, 0.13, 1.16], [1.38, 2.33, 9.74]], "O": [[4.81, 9.31, 10.08], [5.9, 8.82, 5.36], [5.29, 1.05, 8.5], [3.58, 3.83, 5.9], [6.12, 9.33, 1.49], [7.6, 8.64, 3.39], [0.82, 0.22, 2.67], [7.36, 8.24, 10.26], [9.98, 0.49, 7.07], [3.1, 6.53, 5.11], [8.01, 6.2, 3.13], [5.73, 6.01, 4.32], [2.98, 1.44, 0.04], [8.05, 0.49, 8.88], [6.47, 9.27, 7.99], [9.34, 8.56, 8.53], [10.53, 3.61, 4.88], [10.49, 0.94, 10.08], [6.55, 1.04, 3.47], [10.06, 8.81, 1.1], [4.51, 6.74, 10.1], [5.36, 1.74, 5.76], [6.2, 3.91, 6.28], [3.3, 1.21, 6.63], [8.5, 5.6, 5.56], [7.55, 3.51, 3.71], [8.86, 6.17, 0.62], [9.71, 5.4, 7.89], [2.08, 3.99, 3.08], [3.23, 1.33, 2.72], [1.66, 1.81, 4.83], [4.5, 4.08, 0.41], [7.69, 3.32, 8.94], [6.48, 6.56, 6.79], [0.57, 2.75, 7.61], [5.21, 4.31, 8.62], [1.36, 8.18, 3.3], [4.71, 3.54, 3.09], [1.79, 0.55, 8.59], [4.16, 8.72, 3.01], [9.75, 3.79, 2.3], [0.45, 6.12, 4.93], [10.2, 3.45, 9.86], [0.31, 6.07, 2.31], [4.14, 10.64, 4.62], [2.87, 6.69, 1.64], [7.41, 6.01, 9.0], [0.77, 7.92, 6.92], [4.17, 6.58, 7.71], [8.62, 2.95, 6.68], [1.4, 9.92, 5.26], [7.15, 3.79, 1.16], [1.99, 4.27, 0.05], [3.61, 9.36, 7.65], [9.37, 1.33, 2.79], [2.58, 9.42, 1.1], [5.97, 6.62, 1.63], [8.99, 8.5, 5.65], [1.98, 8.42, 9.67], [7.28, 0.32, 6.06], [0.97, 2.49, 1.25], [0.44, 6.44, 10.3], [8.16, 0.22, 0.9], [2.97, 3.15, 8.67], [6.11, 1.48, 0.44], [1.87, 5.55, 7.94]], "Zr": [[3.04, 10.27, 9.82], [5.94, 7.4, 8.72], [2.43, 7.71, 7.86], [5.86, 9.78, 3.53], [4.64, 5.58, 5.96], [7.25, 2.27, 5.35], [7.34, 7.27, 4.95], [4.49, 8.02, 1.09], [3.43, 5.04, 9.45], [6.15, 3.25, 10.22], [7.77, 7.68, 1.54], [9.28, 2.07, 8.5], [9.59, 5.09, 3.83], [0.47, 4.66, 6.77], [7.58, 1.92, 2.05], [10.67, 4.64, 0.7], [9.26, 6.86, 9.43], [3.68, 2.13, 4.57], [6.66, 10.36, 10.15], [8.49, 9.84, 7.26], [1.14, 7.79, 0.99], [0.45, 2.33, 3.23], [1.28, 0.82, 6.62], [0.24, 8.26, 5.12], [3.16, 2.99, 1.53], [2.52, 10.01, 3.34], [2.12, 6.04, 3.44], [5.12, 10.41, 6.63], [4.53, 2.67, 7.48]]}}, "density": {"method": "The volume that VASP's r²SCAN+rVV10 gave after the learned potential's quench.", "known_error": "It was 4% from the measured density (root mean square) in 45 oxide glasses and dense films.", "g_per_cm3": 5.99}, "thermal_conductivity": {"method": "Calculated by the harmonic theory of Allen and Feldman, in r²SCAN+rVV10 without spin, by our plane-wave PAW DFT code. That relaxed the cell's atoms again at its volume, to 0.003 eV/Å, and found its force constants by perturbation theory, at 500 eV and Γ. They were interpolated to 4×4×4 wavevectors, with the long-ranged forces of the Born charges. A mode's diffusivity sums its couplings to the others by the heat flux, and we gave that sum's delta function a Gaussian's standard deviation of 1.2 meV, which is four spacings of the lower half of the modes. The modes have Bose–Einstein statistics, and the structure is frozen at every temperature. Anharmonicity, the long free paths of sound waves, any electrons' heat and a film's interfaces are left out.", "known_error": "It usually reads low, and it failed its check on films. For about 55 bulk oxide glasses at room temperature, it gave a median 0.8 of the measured value, and 0.65 to 1.1 for eight in ten. About a quarter of those were measured as diffusivities, which we multiplied by our own heat capacities. For 19 oxide and nitride films the median was 0.8 too, but that range was 0.5 to 1.6, and it predicted the changes between one laboratory's films no better than assuming none. In–Zn and In–Ga–Zn oxides read 0.45 to 0.75, and no oxide of Hf or Zr could be checked. Other temperatures are nearly unchecked, and the cold values can be much lower still, as Si₃N₄'s was at 100 K.", "at_300_k_w_per_m_k": 1.03, "along_x_y_and_z_at_300_k_w_per_m_k": [1.0, 1.04, 1.06], "by_temperature_w_per_m_k": {"100 K": 0.483, "150 K": 0.696, "200 K": 0.85, "250 K": 0.958, "300 K": 1.03, "400 K": 1.13, "500 K": 1.18, "600 K": 1.21}}, "dielectric_response": {"method": "Perturbation theory in r²SCAN+rVV10 by our DFT code, on a shifted 2×2×2 mesh, with the ions' part from the harmonic modes at Γ. One soft mode can dominate that part in a cell.", "known_error": "These weren't themselves checked against measurements. In 356 oxide cells both constants were a median 2% above those of a method in VASP, whose static constant erred by about 25% against measured oxides. That one was 1.6 to 1.8 times too high for five of nine films with much La or Zr, and only 0.4 to 0.6 of the four highest measured constants, those of Nb₂O₅, SrTa₂O₆, LaLuO₃ and a bismuth borate.", "electronic_dielectric_constant": 4.75, "static_dielectric_constant": 24.6, "mean_born_charges_e": {"Hf": 5.0, "O": -2.58, "Zr": 5.19}}, "notes_on_the_results": {"remarks": ["1 of the 6 melts showed Bragg peaks at first, and ended amorphous only when cooled again, faster."]}, "run_times": ["r²SCAN+rVV10 relaxation, perturbation theory with a field and Allen–Feldman sums in our DFT code (99 atoms): 542 s on 16 vCPUs (AMD EPYC)."]}